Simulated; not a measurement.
{"fragment": "AlH(N(CH3)3)", "formula": "AlC3H10N", "face": "CoAl(110)", "about": "Part of a network of reactions for the thermal atomic layer deposition of CoAl on itself. The slab was cut from the crystal at rev-vdW-DF2's lattice (a = 2.839 Å), and is 6.2 Å thick, with its lowest 50% of atoms held and Al and Co outermost. It's the face that NiAl and RhAl have lowest in rev-vdW-DF2, and its surface energy is 5% above that of CoAl's own lowest, (210), at the middle of the film's range of chemical potentials. In rev-vdW-DF2's tests of this slab with Cl, CO and an adatom, a finer k-mesh than the energies' moved an energy of adsorption by up to 0.02 eV (0.8%), a wider cell (where the site was the same) by 0.006 eV (0.3%), and more held layers by 0.04 eV (1.9%), where the percentages are of those energies' mean size. The clean slab has no moment in rev-vdW-DF2, but r²SCAN+rVV10 has a magnetic state that is 41 meV an atom lower, which isn't used.", "method": "Plane-wave PAW DFT. rev-vdW-DF2 made the structures and vibrations, from starts that learned potentials proposed, and r²SCAN+rVV10, optB88-vdW and RPBE are single points on those structures. optB88-vdW is close kin to rev-vdW-DF2, so their agreement shows little, and RPBE has no dispersion, so it binds large fragments too weakly. A star marks what is adsorbed. Each fragment is alone in its cell on a clean face, where a film that grows is crowded and rough. Energies are electronic, with no zero-point energy unless they say so. The slab is Al32Co32, with its lowest 32 atoms held, in a cell of 0.91 nm² by 25 Å, with a dipole correction. Its k-mesh is 2×2 shifted for structures and 3×3 shifted for energies, which are extrapolated from a Gaussian smearing of 0.2 eV. Each energy had a search for lower electronic states. rev-vdW-DF2's also tested for a magnet, and the other methods have spin only where it found one. Free molecules and solids were relaxed in rev-vdW-DF2 too, in cells and meshes of their own, and each method has one cutoff for them and the slab. Atoms count as bonded within 1.22 times the sum of their covalent radii plus 0.1 Å, and hollows of different stacking aren't told apart. Wavenumbers are with the slab held still, so by the reduced mass the stretch of a bond to one of its atoms is too low, by up to about half where that atom is much the lighter.", "search": "The learned potential PET-MAD relaxed 64 starts, which were made by docking it at random sites. It then tried 32 changes to the lowest. Another learned potential relaxed 96 more starts. DFT relaxed 5 of the proposed structures.", "known_errors": ["Against 9 binding energies of H, O and small molecules on Ru, Rh and Ir, derived from measurements, the mean absolute error was 0.33 eV (29% of the mean size) in rev-vdW-DF2, 0.49 (43%) in r²SCAN+rVV10, 0.33 (29%) in optB88-vdW and 0.29 (25%) in RPBE. In rev-vdW-DF2, all of them were too strong. RPBE's error is mostly that of NH₃ and two alkanes, which it binds too weakly or not at all. In rev-vdW-DF2, 7 differences between them of over 0.2 eV (0.61 on average) were 25% off, and 100% had the right sign. So rev-vdW-DF2 missed our pass mark (0.2 eV and 25%, with differences under 50% off and 85% right in sign). Trends between faces are barely tested. No measured case had a halogen, a precursor or a large ligand, or was on Mo or a compound.", "In all 26 whole reactions that were checked against tabulated enthalpies (of metal halides, carbonyls and RuO₄), all four methods put the way from the gaseous precursor to the film too far uphill, by a mean 1.6 to 1.9 eV a molecule (47% to 57% of the mean size). Their spread doesn't show this error, and how it's shared among the steps is unknown.", "A random 75 early fragments were searched again, about three times as hard and from another seed. In rev-vdW-DF2 that found a state over 0.1 eV lower (3% of a mean formation energy) in 6 of them, by at most 0.8 eV. The larger ones among them had had about 50 to 65 starts on PET-MAD, where later ones have 112."], "first_starts_that_became_something_else_on_PET-MAD": {"Al(N(CH3)3)* + H*": 4}, "formation_energy_eV": {"reaction": "Al(solid) + 3 CH4(g) + NH3(g) → AlH(N(CH3)3)* + 2.5 H2(g)", "rev-vdW-DF2": 0.11, "r²SCAN+rVV10": 0.05, "optB88-vdW": 0.06, "RPBE": 1.59, "range": "1.54 eV, 340% of their mean size (0.06 eV without RPBE)", "signs": "agree"}, "in_rev-vdW-DF2": {"bonded": "Al to 2 Al and 2 Co; H to 1 Co", "bonds_to_the_slab_Å": {"Al1–Co(s)": [2.22, 2.29], "Al1–Al(s)": [2.71, 2.71], "H15–Co(s)": [1.55]}, "own_bonds_Å": {"Al1–N6": 2.02, "C2–N6": 1.49, "N6–C7": 1.49, "N6–C11": 1.49, "Al1–H15": 1.93}, "bader_charge_e": 0.95, "bader_charges_e": {"Al1": 1.43, "C2": 0.27, "N6": -1.16, "C7": 0.27, "C11": 0.28}, "work_function_eV": {"clean": 5.0, "with_it": 2.48}, "d_band_centre_of_the_bonded_atoms_when_clean_eV": -0.72, "largest_move_of_a_slab_atom_Å": 0.14, "wavenumbers_cm-1": "35 47 50 135 144 165 229 232 272 281 282 318 403 405 411 537 677 792 976 977 1036 1082 1083 1221 1224 1227 1394 1395 1425 1429 1431 1434 1452 1454 1461 1701 2925 2927 2931 3009 3010 3016 3038 3040 3042", "structure_Å": "Al1 0.00 0.00 1.61; C2 1.50 -0.03 4.05; H3 2.08 0.80 3.62; H4 1.91 -0.98 3.68; H5 1.56 0.00 5.15; N6 0.08 0.10 3.62; C7 -0.48 1.41 4.06; H8 -0.47 1.48 5.16; H9 -1.51 1.51 3.69; H10 0.13 2.22 3.63; C11 -0.73 -1.01 4.19; H12 -0.33 -1.97 3.83; H13 -1.77 -0.92 3.84; H14 -0.70 -0.98 5.29; H15 1.11 1.57 1.44; Al(s) -1.67 1.28 -0.10; Al(s) 1.76 -1.14 -0.10; Co(s) 0.90 1.27 -0.07; Co(s) -0.77 -1.09 -0.17"}, "run_times": ["a search for a fragment's poses with the learned potential PET-MAD (79 atoms): 249 s on 16 vCPUs (AMD EPYC).", "relaxations with a learned potential, and not DFT (79 atoms): 17 s on one shared H100.", "rev-vdW-DF2 relaxation of a slab, 6 runs (64 to 79 atoms): 17 to 235 s each on 16 vCPUs (AMD EPYC).", "rev-vdW-DF2 single point on a slab, with a search for lower electronic states, 3 runs (64 to 79 atoms): 11 to 365 s each on 16 vCPUs (AMD EPYC).", "r²SCAN+rVV10 single point on a slab, with a search for lower electronic states, 2 runs (64 to 79 atoms): 66 to 123 s each on 16 vCPUs (AMD EPYC).", "optB88-vdW single point on a slab, with a search for lower electronic states, 2 runs (64 to 79 atoms): 23 to 50 s each on 16 vCPUs (AMD EPYC).", "RPBE single point on a slab, with a search for lower electronic states, 2 runs (64 to 79 atoms): 18 to 35 s each on 16 vCPUs (AMD EPYC).", "rev-vdW-DF2 force constants of an adsorbate by finite differences in the DFT code, 3 runs (79 atoms): 296 to 426 s each on 16 vCPUs (AMD EPYC)."]}